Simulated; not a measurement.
{"formula": "Ba2ScAlS5", "space_group": "Cmc2_1", "property": "spontaneous polarisation and its reversal", "method": {"name": "r²SCAN+rVV10, by the Berry phase along a path from a relaxed non-polar structure, at 0 K", "program": "The DFT code, with our own scripts for that structure, the path, the branch and the barrier", "known_error": "In our tests on 22 ferroelectric phases, the polarisation at 0 K was typically 28% from the one measured at finite temperature and usually too high, by half or more in all five with barriers under 5 meV per atom. At worst it was 6.6 times the measured one in SrBi₂Ta₂O₉ and 3.5 times in Sn₂P₂S₆, or 1.9 and 2.3 times other published values, which we took up only after seeing those misses. No measurement tests the barrier or the field."}, "notes": ["The polarisation is the change from the reference, a non-polar structure halfway to the reversed crystal, on the one branch that the Berry phase follows over 6 points of a path from there to the crystal, which are interpolated and not relaxed. It is the charge that this route carries, and one that moves other atoms, or turns whole molecules, can give another size or the opposite sign.", "The reference was relaxed with its symmetry held, and is given with its own axes, origin and order of sites.", "The ideal field comes from the path's steepest slope of the energy against the polarisation, with the whole crystal turning over at once. Real crystals switch at far lower fields, by moving the walls between domains, if they don't break down first.", "Of three far references that were found, DFT was given only the one that a learned potential, PET-OMat, chose after relaxing each itself. No value here is the potential's.", "References were sought only in the crystal's primitive cell. An antipolar order that needs a larger cell wasn't tried, and could lie far lower, even below the crystal.", "The remaining notes are on the crystal's structure and ground state.", "The gap in r²SCAN+rVV10 is typically 20 to 30% too narrow, by our tests."], "caution": "Some of these results are doubtful; see the notes after them.", "structure": {"cell": {"a": 3.941, "b": 17.802, "c": 12.74}, "sites": [["Ba", "4a", 0, 0.119, 0], ["Ba", "4a", 0, 0.1318, 0.3665], ["Sc", "4a", 0, 0.2084, 0.6605], ["Al", "4a", 0, 0.438, 0.2506], ["S", "4a", 0, 0.0507, 0.654], ["S", "4a", 0, 0.2945, 0.0309], ["S", "4a", 0, 0.3148, 0.3021], ["S", "4a", 0, 0.3452, 0.6802], ["S", "4a", 0, 0.4995, 0.4004]], "relaxed_in": "r²SCAN+rVV10", "starting_structure": "a calculated one from the Alexandria database"}, "values": {"spontaneous_polarisation_μC_per_cm2": 31.3, "switching_barrier_upper_bound_meV_per_atom": 178, "polar_well_depth_upper_bound_meV_per_atom": 170, "ideal_switching_field_upper_bound_MV_per_cm": 91.0, "its_components_along_the_axes_μC_per_cm2": {"c": 31.3}, "quanta_between_branches_μC_per_cm2": {"c": 45.7}, "shifts_along_the_polarisation_Å": {"Ba1": 0.38, "Ba2": 0.12, "Sc": -0.04, "Al": 1.11, "S1": -0.12, "S2": 0.01, "S3": 0.07, "S4": 0.21, "S5": -0.17}, "reference_band_gap_eV": 1.18, "reference_energy_above_the_crystal_meV_per_atom": 170, "reference_structure": {"space_group": "Cmcm", "cell": {"a": 4.073, "b": 18.329, "c": 12.145}, "sites": [["Ba", "8f", 0, 0.3889, 0.0563], ["Sc", "4c", 0, 0.7269, 0.25], ["Al", "4c", 0, 0.1014, 0.25], ["S", "4a", 0, 0, 0], ["S", "4c", 0, 0.5492, 0.25], ["S", "4c", 0, 0.8538, 0.25], ["S", "8f", 0, 0.195, 0.1169]]}}, "ground_state": {"method": "r²SCAN+rVV10", "program": "dft", "energy_above_hull_meV_per_atom": 21, "magnetic_order": "none"}, "notes_on_the_results": {"notes": ["The shifts of the crystal's sites run from the reference to the crystal, and are measured from the mean of the S atoms. The largest shift in any direction is 1.31 Å, of Al.", "The path has a hump, 69% of the way from the crystal to the reference. It may be far smaller or absent on a better path, and another route could be easier. Without the hump, the barrier would be the reference's own height.", "The path has a gap at every point that was calculated.", "The search went on to far references, which take a large shear, or a shift of over 1.2 Å for some atom or 0.56 Å as a root mean square. Their paths' values are printed only for comparison, since a real crystal may well not switch by so long a route.", "A far one, in space group C2/c, lies 333 meV per atom above the crystal. Its unrelaxed path's barrier is 519 meV per atom, and it carries 60.0 μC/cm²."]}, "run_times": {"this_property": ["r²SCAN+rVV10 relaxation, 3 runs (18 atoms): from 9 s (45 k-points, 4 steps) to 17 s (24 k-points, 11 steps) on 16 vCPUs (AMD EPYC), summing to 41 s.", "r²SCAN+rVV10 single point, 2 runs (18 atoms): 9 s (120 k-points) and 10 s (80 k-points) on 16 vCPUs (AMD EPYC).", "r²SCAN+rVV10 single point with band energies, 4 runs (18 atoms): from 12 s (81 k-points, bands at 15 k-points) to 21 s (81 k-points, bands at 121 k-points) on 16 vCPUs (AMD EPYC), summing to 65 s.", "r²SCAN+rVV10 single point with band energies (18 atoms, 24 k-points, bands at 8 k-points): 25 s on 4 vCPUs (Intel Xeon).", "r²SCAN+rVV10 single point with Berry-phase polarisation, 16 runs (18 atoms, 147 k-points): 11 to 22 s each on 16 vCPUs (AMD EPYC), summing to 4.2 min.", "The learned potential PET-OMat, screening of polarisation-switching paths (18 atoms, 3 paths): 34 s on 4 vCPUs (AMD EPYC).", "Together these used 1.7 vCPU-hours."]}}